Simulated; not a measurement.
{"formula": "MgAgSb", "space_group": "I-4c2", "property": "electric field gradients and quadrupole couplings", "method": {"name": "r²SCAN", "program": "dft", "known_error": "In our tests on 74 crystals, 83 quadrupole couplings of various elements lay typically 10% from the measured ones, and within 25% four times in five, though small ones can be far off."}, "notes": ["The gradients are for atoms at rest. Vzz is the tensor's principal value of largest size. A coupling is the size of eQVzz/h, for the isotope's tabulated quadrupole moment Q (Stone, IAEA, INDC(NDS)-0833, 2021). A site's number counts its element's sites in the structure's order.", "Spin–orbit coupling is left out, which can move the gradients at and beside Sb. In our tests it moved some heavy elements' by next to nothing, and Bi's in Bi₂Se₃ by over half."], "caution": "The crystal's structure or ground state is in some doubt; see the notes after the results.", "structure": {"cell": {"a": 9.221, "c": 12.653}, "sites": [["Mg", "16i", 0.0276, 0.2809, 0.1133], ["Ag", "4a", 0, 0, 0.25], ["Ag", "4b", 0, 0, 0], ["Ag", "8e", 0.2801, 0.2801, 0.25], ["Sb", "16i", 0.0267, 0.2661, 0.3832]], "relaxed_in": "r²SCAN", "starting_structure": "a measured one from the Crystallography Open Database"}, "values": {"sites": {"Mg": {"Vzz_1e21_V_per_m2": -0.43, "asymmetry": 0.48, "isotope": "25Mg", "quadrupole_coupling_size_MHz": 2.05, "highest_NQR_line_MHz": 0.589}, "Ag1": {"Vzz_1e21_V_per_m2": -3.79, "asymmetry": 0.52}, "Ag2": {"Vzz_1e21_V_per_m2": 3.22, "asymmetry": 0.0}, "Ag3": {"Vzz_1e21_V_per_m2": -2.45, "asymmetry": 0.3}, "Sb": {"Vzz_1e21_V_per_m2": 6.81, "asymmetry": 0.2, "Vzz_axis": "at 34° to its shortest bond (to Ag)", "isotope": "121Sb", "quadrupole_coupling_size_MHz": 89.5, "highest_NQR_line_MHz": 26.6}}}, "ground_state": {"method": "r²SCAN", "program": "dft", "energy_above_hull_meV_per_atom": 23, "magnetic_order": "none"}, "notes_on_the_results": {"notes": ["By Löwdin's projections, Sb's p orbital along the axis of Vzz holds 1.45 electrons, and the two across it 1.54 each on average. These counts move charge from anions to cations, so they compare only between sites with like neighbours, and to about 0.03 electron. In our tests an imbalance of under 0.2 electron followed the gradient poorly.", "The remaining notes are on the crystal's structure and ground state.", "In r²SCAN, a gap as narrow as this crystal's is often half the real one, or less."]}, "run_times": {"this_property": ["r²SCAN single point with electric field gradients (24 atoms, 75 k-points): 49 s on 4 vCPUs (AMD EPYC).", "r²SCAN single point (24 atoms, 75 k-points): 64 s on 4 vCPUs (AMD EPYC).", "Together these used 7.5 vCPU-minutes."]}}